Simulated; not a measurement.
{"title": "The residual resistivity of TiC (rock salt) with Si on sites of Ti, 2.9 for each 100 of all its sites, which is 6% of its Ti sites", "composition, at.%": {"Ti": 47.1, "C": 50.0, "Si": 2.9}, "the perfect crystal": "TiC (rock salt), Fm-3m (225)", "series": ["The residual resistivity of TiC (rock salt) with Si on sites of Ti", "The residual resistivity of TiC (rock salt) with defects, about 3 for each 100 of all the crystal's sites", "The residual resistivity of carbides with Si on sites of the other element, about 3 for each 100 of all the crystal's sites"], "method": "The Kubo–Greenwood formula, summed by our own script on the levels and velocities of plane-wave PAW DFT in VASP 6.6.1, in r²SCAN, PBEsol and LDA, all on structures that PBEsol relaxed at 520 eV on 2×2×2 k-points. Each method has one self-consistent run on each cell, on 8 other inequivalent k-points, at 400 eV, with a Gaussian smearing of 0.1 eV and the PBE PAW datasets C, Si and Ti_pv. The runs have no spin, and no moments were tried. A periodic cell conducts perfectly by itself, so each one's conductivity, as a mean over directions, was summed with an added scattering rate η of 0.1 to 0.5 eV (a Lorentzian's half width), and fitted to 1/(ρ + aη) + cη. The result is the cells' mean ρ, and the extrapolation is our own. The atoms are at rest, so it leaves out phonons, as well as grain boundaries, surfaces, spin–orbit coupling and localisation beyond the cell.", "structures found by": "Three supercells of different shapes each had 104 Ti and 104 C sites. In each, 6 random Ti atoms were replaced by Si. Each cell was shaken and relaxed on the learned potential PET-MAD, and PBEsol then relaxed its atoms and its cell. The disorder is frozen in, and wasn't annealed. We didn't calculate whether the crystal would hold so much, or would hold it in this form, so a real film may instead have other defects, clusters or a second phase.", "our tests": "We compared about 680 of our results with about 3 defects for each 100 sites, in PBEsol, with the dilute limit by another method and program, which they needn't match exactly. In hosts with ample carriers, about 530 defects with no spin gave a median of 0.99 times that limit, with four fifths between 0.78 and 1.22 times, and all between 0.3 and 2.5. Another 70 weak scatterers, whose limit is under 5 µΩ·cm, gave 0.8 to 2.3 times, and 34 that were run with spin 0.2 to 1.9. In semimetals and other hosts with few carriers, 46 gave 0.1 to 3.3 times. That leaves out the cases that we call unresolved and ten whose guests lay in another place, and no larger amount was compared. The functionals share these errors, so their spread is no bound on them.", "lab check": "This method narrowly passed its lab check on crystals. r²SCAN (or PBEsol, for three with moments) was off by a factor of 1.32 on average, where our limit for passing is 1.35, against the measured residual resistivities of 21 crystals with 2 to 26% of vacancies or solutes. It gave 0.6 to 1.3 times the measured value, but 3.5 times for one nitride whose perfect crystal is unstable. It put in the right order all ten pairs that differ only in amount, and whose measured values differ by over 20%. None had interstitials or exchanged atoms, and none was of NiAl, TiN, Ru, Mo, Rh or Ir.", "doubts": ["Some of these results are doubtful; see the notes after them."], "the methods' range, as % of their mean": 66, "each element's rough share of the states at the Fermi level within the atoms' spheres, in r²SCAN, %": {"Ti": 65, "C": 35, "Si": 1}, "the first cell": {"vectors, Å": [[6.424, -8.569, 6.434], [-10.708, -6.427, 0.001], [4.283, -6.424, -10.72]], "atoms, Å": [["C", -2.14, -17.13, -4.33], ["C", -2.14, -8.57, -8.57], ["C", 6.42, -14.99, -2.08], ["C", 8.57, -12.85, -2.14], ["C", 0.0, -17.08, -2.14], ["C", 2.15, -10.71, -6.43], ["C", 4.29, -8.56, -6.43], ["C", -4.29, -12.85, -6.49], ["C", 0.0, -15.0, -4.23], ["C", 2.14, -12.85, -4.28], ["C", 4.29, -10.71, -4.29], ["C", -4.28, -15.0, -4.29], ["C", 2.08, -14.99, -2.14], ["C", 4.28, -12.85, -2.14], ["C", 6.43, -10.71, -2.14], ["C", -2.09, -15.0, -2.14], ["C", -4.28, -8.57, -6.44], ["C", 4.34, -14.99, 0.0], ["C", 6.43, -12.91, 0.0], ["C", -2.14, -17.14, 0.0], ["C", -2.14, -10.72, -6.43], ["C", 0.0, -8.51, -6.43], ["C", 2.09, -6.42, -6.43], ["C", -6.42, -10.71, -6.44], ["C", -2.14, -12.86, -4.29], ["C", 0.0, -10.71, -4.29], ["C", 2.14, -8.57, -4.23], ["C", 4.28, -6.43, -4.29], ["C", -4.28, -10.71, -4.29], ["C", 0.0, -12.91, -2.14], ["C", 2.14, -10.65, -2.14], ["C", 4.23, -8.57, -2.14], ["C", -4.28, -12.86, -2.14], ["C", 0.0, -15.0, -0.06], ["C", 2.14, -12.85, 0.0], ["C", 4.28, -10.71, 0.0], ["C", -4.28, -15.0, 0.0], ["C", -4.28, -6.43, -4.29], ["C", 4.29, -12.85, 2.14], ["C", 6.42, -10.71, 2.15], ["C", -2.15, -14.99, 2.15], ["C", -2.13, -8.57, -4.29], ["C", 0.0, -6.43, -4.34], ["C", 2.14, -4.29, -4.29], ["C", -6.43, -8.57, -4.29], ["C", -2.14, -10.72, -2.14], ["C", 0.06, -8.57, -2.15], ["C", 2.14, -6.48, -2.15], ["C", -6.42, -10.72, -2.14], ["C", -2.14, -12.86, 0.0], ["C", 0.0, -10.71, 0.0], ["C", 2.14, -8.57, -0.06], ["C", 4.28, -6.43, 0.0], ["C", -4.28, -10.71, 0.01], ["C", -0.01, -12.85, 2.14], ["C", 2.14, -10.71, 2.14], ["C", 4.29, -8.56, 2.15], ["C", -4.29, -12.85, 2.2], ["C", -6.43, -6.43, -2.14], ["C", 2.13, -12.85, 4.29], ["C", 4.28, -10.7, 4.29], ["C", -4.29, -14.93, 4.3], ["C", -4.28, -8.57, -2.14], ["C", -2.14, -6.43, -2.15], ["C", 0.0, -4.28, -2.15], ["C", -8.57, -8.56, -2.14], ["C", -2.14, -8.57, 0.0], ["C", 0.0, -6.43, -0.01], ["C", 2.14, -4.28, 0.0], ["C", -6.43, -8.57, 0.01], ["C", -2.15, -10.72, 2.15], ["C", 0.0, -8.57, 2.14], ["C", 2.15, -6.42, 2.15], ["C", -6.42, -10.71, 2.2], ["C", -2.21, -12.85, 4.3], ["C", -0.01, -10.71, 4.29], ["C", 2.15, -8.56, 4.29], ["C", 4.36, -6.35, 4.29], ["C", -0.08, -17.21, -6.43], ["C", -6.43, -4.29, 0.0], ["C", 6.42, -17.13, -4.28], ["C", 8.57, -14.98, -4.28], ["C", 0.0, -19.27, -4.33], ["C", -4.29, -6.43, 0.0], ["C", -2.14, -4.28, 0.0], ["C", 0.0, -2.13, 0.0], ["C", -8.57, -6.42, 0.06], ["C", -4.29, -8.58, 2.16], ["C", -2.15, -6.43, 2.15], ["C", 0.0, -4.28, 2.15], ["C", -4.28, -14.94, -8.57], ["C", 2.13, -15.0, -6.42], ["C", 4.29, -12.85, -6.43], ["C", 6.49, -10.71, -6.43], ["C", -2.14, -15.05, -6.43], ["C", 2.13, -17.14, -4.28], ["C", 4.28, -14.99, -4.28], ["C", 6.43, -12.85, -4.28], ["C", -2.2, -12.86, -8.57], ["C", -0.01, -10.71, -8.57], ["C", 2.14, -8.56, -8.57], ["C", 4.34, -6.42, -8.58], ["C", -4.29, -10.77, -8.58], ["C", -0.01, -12.86, -6.43], ["Si", -2.14, -17.14, -6.43], ["Si", -4.29, -12.85, -8.57], ["Si", 0.0, -15.0, -2.14], ["Si", 0.0, -6.43, -6.44], ["Si", 2.14, -8.57, -2.15], ["Si", -4.29, -12.85, 4.29], ["Ti", 6.45, -12.85, -6.43], ["Ti", 2.13, -19.28, -4.28], ["Ti", 4.28, -17.13, -4.28], ["Ti", 6.43, -14.99, -4.27], ["Ti", 8.57, -12.85, -4.28], ["Ti", -0.02, -12.86, -8.57], ["Ti", 2.14, -10.71, -8.57], ["Ti", 4.28, -8.56, -8.57], ["Ti", -0.01, -15.02, -6.41], ["Ti", 2.14, -12.85, -6.43], ["Ti", 4.31, -10.71, -6.43], ["Ti", -0.01, -17.14, -4.28], ["Ti", 2.13, -15.0, -4.28], ["Ti", 4.28, -12.85, -4.29], ["Ti", 6.43, -10.71, -4.29], ["Ti", 0.0, -19.26, -2.15], ["Ti", 2.14, -17.15, -2.14], ["Ti", 4.26, -14.99, -2.14], ["Ti", 6.42, -12.86, -2.14], ["Ti", -2.14, -10.71, -8.57], ["Ti", 0.0, -8.56, -8.57], ["Ti", 2.16, -6.43, -8.57], ["Ti", -4.28, -14.99, -6.44], ["Ti", -2.14, -12.87, -6.43], ["Ti", 0.0, -10.69, -6.43], ["Ti", 2.14, -8.57, -6.41], ["Ti", 4.26, -6.42, -6.43], ["Ti", -2.14, -15.0, -4.28], ["Ti", 0.0, -12.86, -4.29], ["Ti", 2.14, -10.71, -4.29], ["Ti", 4.28, -8.57, -4.29], ["Ti", -2.14, -17.13, -2.15], ["Ti", 2.14, -12.84, -2.14], ["Ti", 4.28, -10.71, -2.14], ["Ti", 0.0, -17.13, 0.0], ["Ti", 2.16, -14.99, 0.0], ["Ti", 4.28, -12.85, 0.0], ["Ti", 6.43, -10.73, 0.0], ["Ti", -4.29, -10.72, -6.44], ["Ti", -2.14, -8.57, -6.43], ["Ti", 2.14, -4.28, -6.43], ["Ti", -4.28, -12.85, -4.31], ["Ti", -2.14, -10.71, -4.29], ["Ti", 0.0, -8.57, -4.29], ["Ti", 2.14, -6.43, -4.29], ["Ti", -4.28, -14.99, -2.14], ["Ti", -2.14, -12.86, -2.14], ["Ti", 0.0, -10.73, -2.14], ["Ti", 4.28, -6.43, -2.14], ["Ti", -2.14, -15.0, 0.0], ["Ti", 0.0, -12.86, 0.0], ["Ti", 2.14, -10.71, 0.0], ["Ti", 4.28, -8.57, -0.01], ["Ti", -2.14, -17.13, 2.15], ["Ti", 0.0, -14.99, 2.13], ["Ti", 2.14, -12.85, 2.15], ["Ti", 4.28, -10.71, 2.15], ["Ti", -6.43, -10.71, -4.29], ["Ti", -4.28, -8.57, -4.29], ["Ti", -2.14, -6.43, -4.29], ["Ti", 0.0, -4.28, -4.29], ["Ti", -4.28, -10.71, -2.14], ["Ti", -2.12, -8.57, -2.15], ["Ti", 0.0, -6.43, -2.16], ["Ti", 2.14, -4.3, -2.15], ["Ti", -4.28, -12.85, 0.01], ["Ti", -2.14, -10.71, 0.0], ["Ti", 0.0, -8.57, 0.0], ["Ti", 2.14, -6.43, 0.0], ["Ti", -4.28, -14.99, 2.15], ["Ti", -2.15, -12.85, 2.15], ["Ti", 0.0, -10.71, 2.15], ["Ti", 2.14, -8.56, 2.13], ["Ti", 4.28, -6.42, 2.14], ["Ti", -2.15, -14.99, 4.31], ["Ti", -0.02, -12.85, 4.29], ["Ti", 2.14, -10.71, 4.29], ["Ti", 4.28, -8.54, 4.29], ["Ti", -6.43, -8.57, -2.14], ["Ti", -4.29, -6.43, -2.14], ["Ti", -2.14, -4.28, -2.14], ["Ti", 0.0, -2.12, -2.14], ["Ti", -6.43, -10.71, 0.02], ["Ti", -4.28, -8.57, 0.0], ["Ti", -2.14, -6.43, 0.0], ["Ti", 0.0, -4.28, 0.0], ["Ti", -4.29, -10.71, 2.14], ["Ti", -2.15, -8.57, 2.15], ["Ti", 0.0, -6.43, 2.15], ["Ti", 2.15, -4.26, 2.15], ["Ti", -2.17, -10.71, 4.29], ["Ti", 0.0, -8.57, 4.29], ["Ti", -8.57, -8.56, 0.0], ["Ti", -6.43, -6.42, 0.0], ["Ti", -4.29, -4.28, 0.0], ["Ti", -2.14, -2.14, 0.0], ["Ti", 0.0, -21.41, -4.28], ["Ti", -6.43, -8.57, 2.15]]}, "notes_on_the_results": {"doubts": ["In r²SCAN and LDA the cells differ so much that the value is over 15% unsure.", "In r²SCAN, PBEsol and LDA a higher range of η moves the value by over 20%.", "In r²SCAN and PBEsol the cells have so few levels near the Fermi level that the extrapolation is doubtful.", "The perfect crystal should give zero, but gives 3.3 µΩ·cm in r²SCAN, 7.7 µΩ·cm in PBEsol and 8.7 µΩ·cm in LDA, as the fit can take low transitions between a crystal's own bands for scattering. So the method may not resolve this value, which could be much too high.", "The methods differ by over 30%."]}, "run_times": ["relaxations with the learned potential PET-MAD, and not DFT, 4 runs (208 atoms): 19 to 39 s each on 4 vCPUs (AMD EPYC, Intel Xeon).", "PBEsol relaxation, in VASP, 8 runs (208 atoms): 537 to 3,032 s each on 32 vCPUs (AMD EPYC, Intel Xeon).", "r²SCAN single point with optical matrix elements, in VASP, 6 runs (208 atoms): 1,625 to 2,509 s each on 32 vCPUs (AMD EPYC).", "PBEsol single point with optical matrix elements, in VASP, 6 runs (208 atoms): 1,288 to 2,581 s each on 32 vCPUs (AMD EPYC, Intel Xeon).", "LDA single point with optical matrix elements, in VASP, 6 runs (208 atoms): 1,264 to 2,197 s each on 32 vCPUs (AMD EPYC, Intel Xeon)."]}